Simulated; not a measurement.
{"formula": "ZnBeSe2", "space_group": "Pmn2_1", "property": "second-order optical susceptibility", "method": {"name": "r²SCAN perturbation theory to third order, for the electrons at low frequency with the ions held", "program": "The DFT code, with our own scripts for the figures over directions", "known_error": "In our tests on 17 crystals with gaps over 1.5 eV in r²SCAN, a main entry was typically 15% from the one measured with infrared light and at worst 3 times it, in NaNO₂, and small entries were far rougher."}, "notes": ["The response has local fields but no excitons, and keeps r²SCAN's own gap, which is about 2.9 eV on its k-mesh, though a mesh can miss the band edges.", "d is half of χ⁽²⁾, in Voigt's notation with x, y and z along a, b and c. Symmetry, and Kleinman's at low frequency, gives the entries that aren't listed, and all change sign in the inverted crystal.", "A powder's d is Kurtz and Perry's root mean square over orientations, which ignores phase matching. The largest d is a size, without its sign.", "A direction in square brackets is a lattice vector's.", "The remaining notes are on the crystal's structure and ground state.", "The gap in r²SCAN is typically 20 to 30% too narrow, by our tests."], "structure": {"cell": {"a": 3.816, "b": 7.675, "c": 5.412}, "sites": [["Zn", "2a", 0, 0.1361, 0], ["Be", "2a", 0, 0.6157, 0.0029], ["Se", "2a", 0, 0.3917, 0.2704], ["Se", "2a", 0, 0.8602, 0.2243]], "relaxed_in": "r²SCAN", "starting_structure": "a calculated one from the Alexandria database"}, "values": {"powder_d_pm_per_V": 9.01, "largest_d_with_pump_and_harmonic_polarised_alike_pm_per_V": 13.0, "light_polarised_for_that_d": "along [011]", "d_pm_per_V": {"d32": 11.2, "d31": -10.1, "d33": 0.08}, "refractive_indices_for_light_polarised": {"along a": 2.432, "along b": 2.467, "along c": 2.439}, "miller_ratio_pm_per_V": 0.073}, "ground_state": {"method": "r²SCAN", "program": "dft", "energy_above_hull_meV_per_atom": 20, "magnetic_order": "none"}, "notes_on_the_results": {"notes": ["Miller's ratio is the powder's d over the cube of the mean linear susceptibility. The run bounds its own numerical error at 0.01 pm/V in an entry of d."]}, "run_times": {"this_property": ["r²SCAN DFPT Raman tensors and χ⁽²⁾ with their ground state (8 atoms, 90 k-points, 648-point k-mesh for the density and further k-points of its own for the field's response): 3.0 min on 16 vCPUs (AMD EPYC)."]}}